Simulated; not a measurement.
{"formula": "EuSnF7", "space_group": "P2_1/c", "property": "magnetic ground state among collinear orders", "method": {"name": "r²SCAN", "program": "dft", "known_error": "On compounds whose moments are Eu's in our tests, it told rightly whether a magnet has a net moment or is an antiferromagnet in 40 of 65, gave a net moment to 25 of the 51 antiferromagnets, and gave moments to all 6 that have no magnetic order. Its competing phases and elements may have used any of our builds. Put on one zero, their energies agreed within 0.13 meV per atom in nine of ten, but about one magnetic run in fifty ended in another state."}, "notes": ["The moments are spins alone, and a site's is that within a sphere whose radius is about 0.4 of its atom's shortest bond.", "The values with spin–orbit coupling rest on a further run, with no atom moved and the spins started along c. All the others leave it out.", "r²SCAN puts Eu's filled 4f levels too high, which narrows the gap of a compound of divalent Eu or closes it, and its volume can be 5% too small. It also binds trivalent Eu too weakly, by about 0.6 eV for each Eu atom beyond its usual error, in our test against measurement.", "Beside the open 4f shell of trivalent Ce, Eu or Yb, the gap in r²SCAN usually opens at the 4f levels, and was 4 to 8 times too narrow in our tests on five oxides.", "With spin–orbit coupling a gap in r²SCAN is usually too narrow, so it needn't be nearer the real one than the gap without."], "caution": "Some of these results are doubtful; see the notes after them.", "structure": {"cell": {"a": 9.043, "b": 5.621, "c": 12.167, "beta": 118.07}, "sites": [["Eu", "4e", 0.1876, 0.2417, 0.2656], ["Sn", "4e", 0.2724, 0.7424, 0.0434], ["F", "4e", 0.0265, 0.737, 0.9472], ["F", "4e", 0.0366, 0.5931, 0.7353], ["F", "4e", 0.259, 0.5485, 0.1738], ["F", "4e", 0.269, 0.0239, 0.1384], ["F", "4e", 0.2825, 0.0523, 0.4582], ["F", "4e", 0.2876, 0.5527, 0.4179], ["F", "4e", 0.4819, 0.2302, 0.3606]], "relaxed_in": "r²SCAN", "starting_structure": "a calculated one from the Materials Project"}, "values": {"magnetic_order": "ferromagnetic", "kind_of_order_is_decided_in_this_method": false, "net_moment_μB_per_formula_unit": 6.0, "magnetisation_T": 0.51, "site_moments_μB": {"Eu": 5.87}, "with_spin_orbit": {"sizes_of_spin_moments_μB": {"Eu": 5.84}, "net_spin_moment_μB_per_formula_unit": 5.98}, "without_it_on_the_same_k_points": {"sizes_of_spin_moments_μB": {"Eu": 5.87}, "net_spin_moment_μB_per_formula_unit": 6.0}, "list_of_orders": [{"order": "parallel spins", "energy_meV_per_magnetic_atom": 0}, {"order": "spins opposed in none of the Eu–Eu pairs at 4.28 Å, none at 6.08 Å and all at 6.44 Å", "energy_meV_per_magnetic_atom": 0.0}, {"order": "spins opposed in none of the Eu–Eu pairs at 4.28 Å, all at 6.08 Å and all at 6.44 Å", "energy_meV_per_magnetic_atom": 0.0}, {"order": "spins opposed in none of the Eu–Eu pairs at 4.28 Å, all at 6.08 Å and none at 6.44 Å", "energy_meV_per_magnetic_atom": 0.1}, {"order": "spins opposed in all of the Eu–Eu pairs at 4.28 Å, none at 6.08 Å and none at 6.44 Å", "energy_meV_per_magnetic_atom": 1.3}]}, "ground_state": {"method": "r²SCAN", "program": "dft", "energy_above_hull_meV_per_atom": 0}, "notes_on_the_results": {"notes": ["By their coarse meshes of k-points, the list's energies can be several meV off.", "Its Eu has a moment of about 6 μB, which marks it as trivalent, or nearly so. The real trivalent ion has no moment in its ground state, since its orbital moment, which is left out here, cancels its spin. r²SCAN also puts its one empty majority-spin 4f level at or just above the Fermi level, which closes any real gap or makes it far too narrow.", "The magnetic order is undecided, since the lowest states are too close to rank with confidence. One of them has opposed spins and no net moment, and the values are for another. The pairs that F bridges at over 140° are Eu–F–Eu at 4.28 Å (146°).", "This is the lowest state found from 13 collinear starts. The list's distances and energies, per Eu, are from rougher runs with fewer k-points, on the structure relaxed from parallel spins. In the rougher runs, an opposed order at +1.3 meV per Eu has a gap in r²SCAN that is 0.08 eV wider than parallel spins'. The list leaves out further states, from +0.7 up.", "The ground state's band edges weren't searched for again with spin–orbit coupling, so its gap with that may be too wide."]}}